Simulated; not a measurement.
{"formula": "MnSnF4", "space_group": "P-1", "property": "magnetic ground state among collinear orders", "method": {"name": "r²SCAN+U (U = 1.7 eV on Mn)", "program": "dft", "known_error": "On oxides and halides with a U in our tests, it told rightly whether a magnet has a net moment or is an antiferromagnet in 158 of 184, missed measured ordered moments by 0.3 μB on average, and gave an order to 10 of 11 that really have none. Its competing phases and elements may have used one too. Put on one zero, their energies agreed within 0.13 meV per atom in nine of ten, but about one magnetic run in fifty ended in another state."}, "notes": ["The moments are spins alone, and a site's is that within a sphere whose radius is about 0.4 of its atom's shortest bond.", "A label such as Mn1 counts that element's sites, in the structure's order.", "The values with spin–orbit coupling rest on a further run, with no atom moved and the spins started along c. All the others leave it out.", "In our tests on five chlorides and bromides, the gap in r²SCAN with a U was up to 1.5 eV too narrow. We have tested no fluoride, whose gap may be several eV too narrow."], "caution": "Some of these results are doubtful; see the notes after them.", "structure": {"cell": {"a": 5.192, "b": 5.552, "c": 6.847, "alpha": 71.22, "beta": 70.49, "gamma": 89.35}, "sites": [["Mn", "1a", 0, 0, 0], ["Mn", "1e", 0.5, 0.5, 0], ["Sn", "2i", 0.2253, 0.7336, 0.5615], ["F", "2i", 0.0246, 0.9883, 0.3095], ["F", "2i", 0.173, 0.4597, 0.3108], ["F", "2i", 0.2303, 0.3664, 0.8691], ["F", "2i", 0.3569, 0.8411, 0.8656]], "relaxed_in": "r²SCAN+U (U = 1.7 eV on Mn)", "starting_structure": "a calculated one from the Alexandria database"}, "values": {"magnetic_order": "antiferromagnetic", "kind_of_order_is_decided_in_this_method": true, "net_moment_μB_per_formula_unit": 0.0, "site_moments_μB": {"Mn1": [4.25, -4.25], "Mn2": [4.22, -4.22]}, "with_spin_orbit": {"sizes_of_spin_moments_μB": {"Mn": 4.23}}, "without_it_on_the_same_k_points": {"sizes_of_spin_moments_μB": {"Mn": 4.23}}, "list_of_orders": [{"order": "the ground state's order (spins opposed in all of the Mn1–Mn2 pairs at 3.78 Å, all at 3.82 Å, none of the Mn1–Mn1 pairs at 5.19 Å and none of the Mn1–Mn2 pairs at 6.11 Å)", "energy_meV_per_magnetic_atom": -9.7}, {"order": "spins opposed in all of the Mn1–Mn2 pairs at 3.78 Å, all at 3.82 Å, none of the Mn1–Mn1 pairs at 5.19 Å and all of the Mn1–Mn2 pairs at 6.11 Å", "energy_meV_per_magnetic_atom": -9.2}, {"order": "spins opposed in all of the Mn1–Mn2 pairs at 3.78 Å, none at 3.82 Å, all of the Mn1–Mn1 pairs at 5.19 Å and all of the Mn1–Mn2 pairs at 6.11 Å", "energy_meV_per_magnetic_atom": -5.6}, {"order": "parallel spins", "energy_meV_per_magnetic_atom": 0}]}, "ground_state": {"method": "r²SCAN+U", "program": "dft", "energy_above_hull_meV_per_atom": 16}, "notes_on_the_results": {"notes": ["By their coarse meshes of k-points, the list's energies can be several meV off.", "Spins are opposed in all of the Mn1–Mn2 pairs at 3.78 Å and in all at 3.82 Å.", "This is the lowest state found from 12 collinear starts. The list's distances and energies, per Mn, are from rougher runs with fewer k-points, on the structure relaxed from parallel spins. With the full k-points, and relaxed only where that promised a gain, this state lies 9.7 meV per Mn below parallel spins. Relaxing this order promised next to no gain, so its structure is the one to which the parallel start relaxed. The list leaves out further states, from −5.5 up."]}}